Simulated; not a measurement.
{"formula": "IrSi3", "space_group": "P6_3mc", "property": "the elastic constants, and the bulk, shear and Young's moduli, in a hybrid", "method": {"name": "small strains in a hybrid, starting from the crystal as relaxed in HSEsol", "program": "dft", "run_in": "HSEsol", "as_run": ["There are no elastic constants in HSEsol. A strained cell's energy doesn't fit a stress that is linear in the strain, as happens near an instability. That was in r²SCAN at the hybrid's lattice, where the cells are first relaxed, so none was run in the hybrid."], "in_general": "The crystal is strained slightly along each independent direction, in the hybrid that relaxed it and its own magnetic order. Each cell's atoms are relaxed on a coarse k-mesh, and r²SCAN's change of stress on a fine one corrects for that, except in a magnetic or correlated insulator, or where a strain nearly closes r²SCAN's gap. The moduli are Hill's means at 0 K. The DFT code relaxes the crystal and each strained cell's atoms, and gives the stresses. Our own scripts combine them and fit the constants."}, "structure": {"cell": {"a": 4.703, "c": 6.254}, "sites": [["Ir", "2b", "1/3", "2/3", 0], ["Si", "6c", 0.1677, 0.8323, 0.3329]], "relaxed_in": "HSEsol", "starting_structure": "a calculated one from the Materials Project"}, "values": {"bulk_modulus_in_GPa": null, "shear_modulus_in_GPa": null, "Young's_modulus_in_GPa": null}, "notes_on_the_results": {"notes": ["There are no elastic constants in HSEsol. A strained cell's energy doesn't fit a stress that is linear in the strain, as happens near an instability. That was in r²SCAN at the hybrid's lattice, where the cells are first relaxed, so none was run in the hybrid."]}, "run_times": {"this_calculation": ["r²SCAN relaxation in a fixed cell for the elastic constants, 5 runs (8 atoms, 2,475 k-points): from 14 s (4 steps) to 7.4 min (10 steps) on 16 vCPUs, summing to 12 min."]}}